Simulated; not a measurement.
{"formula": "Dy3InS6", "space_group": "Pnnm", "property": "band gap", "method": {"name": "HSE06, without phonons or spin–orbit coupling", "program": "our DFT code", "known_error": "In our tests on six semiconductors with 4f electrons in the core, HSE06's gap was narrower than the measured one, mostly an edge of absorption, by 0.35 eV on average and by up to 0.6."}, "notes": ["Real 4f levels can lie within the gap, and absorb light below it.", "The gap with spin–orbit coupling isn't calculated, since our PAW files with 4f electrons in the core are only scalar-relativistic.", "Spin–orbit coupling, which is left out, may narrow this gap.", "The remaining notes are on the crystal's structure and ground state.", "Dy is calculated as trivalent, with its 4f electrons held in the core, so their moment and levels are left out. Its PAW file is pslibrary's, regenerated with an added f projector that was set by agreement with VASP."], "structure": {"cell": {"a": 13.472, "b": 16.448, "c": 3.837}, "sites": [["Dy", "4g", 0.249, 0.107, 0], ["Dy", "4g", 0.3105, 0.854, 0], ["Dy", "4g", 0.4609, 0.2757, 0], ["In", "2a", 0, 0, 0], ["In", "2c", 0, 0.5, 0], ["S", "4g", 0.1125, 0.2538, 0], ["S", "4g", 0.1117, 0.8823, 0], ["S", "4g", 0.1821, 0.713, 0], ["S", "4g", 0.1922, 0.4794, 0], ["S", "4g", 0.4038, 0.5865, 0], ["S", "4g", 0.48, 0.1049, 0]], "relaxed_in": "r²SCAN", "starting_structure": "a calculated one from the Materials Project"}, "values": {"band_gap_eV": 1.79, "gap_type": "direct", "valence_top_at": "Γ", "conduction_bottom_at": "Γ", "least_direct_gap_eV": 1.79, "band_gap_with_spin_orbit_eV": null}, "ground_state": {"method": "r²SCAN", "program": "our DFT code", "energy_above_hull_meV_per_atom": 5, "band_gap_eV": 1.33, "magnetic_order_without_4f_moments": "none"}, "notes_on_the_results": {"notes": ["The remaining notes are on the crystal's structure and ground state.", "The crystal's relaxation began in space group P2_12_12 with 40 atoms in the primitive cell, and ended within 0.03 Å of the higher symmetry of space group Pnnm."]}, "run_times": {"this_property": ["Our DFT code, HSE06 single point with band energies (40 atoms, 10 k-points, bands at 7 k-points): 6.1 min on 32 vCPUs (AMD EPYC)."]}}